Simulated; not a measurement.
{"material": "amorphous SiO₂/largely crystalline HfO₂ with an oxide layer of 75% Y and 25% Lu", "family": "dipole layers between amorphous silica and largely crystalline hafnia", "design": {"dopant": "Y", "codopant": "Lu", "share": 25}, "added_cations_1e14_per_cm2": {"Lu": 1.81, "Y": 5.44}, "method": "Learned potentials made this structure. NEP89 quenched the two films, and PET-MAD relaxed them, and then, with every mass set to 25 u, melted the middle of the stack at 5000 K, held it at 3200 K for 4.5 ps, cooled it to 1400 K in 9 ps and then to 100 K, and relaxed it. r²SCAN at 500 eV (PAW, Γ point, dipole correction) then relaxed it for up to 12 steps, towards 0.12 eV/Å. Atoms tagged 0 stayed where the potentials put them, and those tagged 2 moved as one body. The undoped stacks' and crystalline oxides' values were calculated beforehand in the DFT code, with the same PAW files. A threshold shift is the vacuum step of a blank, which is the same stack with a layer of HfO₂, less this stack's.", "check_against_measurements": "This method missed its check: for six elements, differences between mean shifts were 0.32 V off, where 0.25 was allowed and predicting no change gives 0.44. That supports a large change's direction, and not its size. The other quantities are unchecked. No measured shift was compared for Lu. Measured with Y alone, in other stacks: −0.14 V for 0.1 nm of its oxide, and −0.22 V for 0.7 nm (Zheng et al., IEEE Transactions on Electron Devices, 2022).", "limits": "There is no silicon channel, gate metal or fixed charge, and the layer was put at the interface by hand. The potentials have no explicit long-range electrostatics. PET-MAD's energies favour large dipoles more than r²SCAN's do, so it probably exaggerates differences between layers. The slab's free faces can set its gap. The melt's height is fixed by an assumed volume for each oxide, which the added thickness mostly repeats.", "note": "This is one small glass. Its step scatters from glass to glass by 0.6 to 1.2 V, depending on the layer, so only the mean of many is a prediction. A state's shares are as the DFT code divides it among the atoms, and another division would give other shares.", "zero_of_the_shifts": "The blank only adds HfO₂ to HfO₂, which should shift nothing, yet its vacuum step lies 0.26 ± 0.05 V from that of the stack with no layer, for an unknown cause. So the zero of these shifts is unsure by about that much, and those from the blank were mostly more negative than the measured ones.", "threshold_shift_of_all_cells_V": {"mean": -0.288, "standard_error": 0.077, "cells": 128, "mean_from_the_stack_with_no_layer": -0.024}, "r2SCAN": {"vacuum_step_hafnia_less_silica_eV": -1.462, "slab_gap_eV": 3.911, "highest_filled_state_shares": {"Si": 0.0, "O": 0.95, "Hf": 0.04, "Y": 0.0, "Lu": 0.01}, "lowest_empty_state_shares": {"Si": 0.0, "O": 0.44, "Hf": 0.5, "Y": 0.06, "Lu": 0.0}, "threshold_shift_V": -0.081, "largest_force_left_eV_per_angstrom": 0.063, "dopants": {"Lu": {"effective_coordination_number": 5.07, "oxygen_bond_angstrom": 2.186, "share_of_its_oxygens_on_Si": 0.64, "share_of_its_oxygens_on_Hf": 0.36}, "Y": {"effective_coordination_number": 5.1, "oxygen_bond_angstrom": 2.263, "share_of_its_oxygens_on_Si": 0.48, "share_of_its_oxygens_on_Hf": 0.56}}, "Si_O_Si_bridges": 39, "oxygens_on_one_Si": 18, "O_O_bonds": 0}, "structure_from_the_learned_potentials": {"cell_angstrom": [10.5, 10.5, 29.0], "elements": "Si O Si Si Si O O O O Si O O Si O O O O O Si O O Si O O Si Si O Si O Si O O O O Si O O Si O Si O O O Si Si O Si Si Si O Si O O O Si O O O O O O O O Si O O O O O Si O O Hf O Hf O O O O O O Hf O O O Hf Hf O Hf O O Hf Hf Hf O O Hf O Hf O O Hf Hf Hf O Hf O O O Hf O O Hf Hf Hf O O O O O O Hf O O Hf O O O O O O O O O O Hf O O Hf Hf O O O O Y O O O O O Y O Lu Y Lu Y O O Y O O O O Y", "tags": "00001001110001000001110011011001110110111000011011000011100110111100100022121212221221212222211121112112212222112212212112211122222111111211111111111111111111111111", "positions_angstrom": [[8.664, 9.329, 6.145], [10.185, 8.838, 6.084], [7.684, 6.596, 5.998], [7.259, 2.282, 8.424], [5.881, 4.431, 14.343], [2.057, 10.131, 6.066], [5.978, 1.662, 7.63], [2.844, 6.023, 11.424], [5.423, 7.104, 11.48], [2.703, 2.332, 9.009], [9.453, 3.037, 5.151], [3.985, 9.291, 7.541], [4.941, 5.082, 6.171], [1.938, 9.83, 10.498], [10.035, 4.465, 7.4], [1.264, 8.725, 8.13], [8.048, 9.364, 7.665], [1.68, 3.224, 8.197], [7.469, 8.053, 8.464], [8.636, 5.563, 19.652], [3.656, 7.275, 9.394], [10.372, 1.564, 13.541], [6.226, 5.941, 5.655], [8.746, 0.332, 5.535], [5.22, 4.205, 8.988], [4.208, 6.363, 10.603], [8.416, 2.32, 7.309], [2.059, 0.709, 11.338], [4.124, 3.047, 9.202], [5.539, 1.998, 6.084], [4.389, 0.881, 5.814], [7.923, 5.89, 11.612], [0.814, 7.52, 10.499], [7.664, 1.398, 9.692], [3.386, 0.126, 6.855], [3.593, 0.786, 11.826], [0.739, 4.999, 9.874], [2.026, 5.938, 6.019], [0.014, 3.149, 13.299], [4.636, 10.029, 11.715], [6.755, 3.752, 8.88], [6.88, 1.986, 5.162], [7.811, 8.13, 5.397], [4.512, 8.522, 8.842], [0.859, 4.606, 8.314], [9.926, 9.701, 9.964], [7.124, 5.212, 19.075], [1.22, 8.806, 6.508], [1.184, 6.053, 11.04], [5.033, 5.045, 10.324], [9.922, 4.499, 5.771], [8.8, 5.603, 5.376], [1.813, 5.718, 7.619], [5.887, 7.891, 8.324], [7.142, 7.242, 11.453], [0.523, 5.608, 12.419], [6.079, 0.187, 12.138], [4.932, 5.23, 7.775], [3.539, 5.602, 5.553], [1.891, 1.993, 10.38], [1.055, 0.666, 12.653], [0.9, 5.006, 5.255], [4.787, 9.506, 10.143], [0.799, 8.947, 9.701], [7.655, 8.111, 10.091], [5.596, 3.817, 15.818], [4.967, 3.49, 5.86], [1.839, 7.519, 5.766], [7.368, 8.376, 12.591], [8.409, 1.913, 5.737], [7.998, 6.759, 7.612], [3.024, 1.074, 8.099], [6.23, 5.252, 22.323], [7.342, 3.502, 22.033], [7.35, 7.98, 14.642], [10.063, 10.5, 21.835], [7.01, 9.96, 15.136], [7.672, 1.753, 23.847], [9.096, 7.067, 14.207], [4.863, 1.75, 23.799], [10.062, 3.495, 21.831], [3.566, 10.499, 23.422], [3.576, 5.831, 19.481], [2.094, 10.499, 22.03], [7.343, 0.004, 22.033], [10.086, 6.986, 15.989], [0.978, 1.749, 22.312], [6.038, 4.87, 20.234], [0.98, 8.75, 22.314], [2.421, 8.75, 23.844], [2.421, 1.752, 23.838], [8.818, 3.5, 23.42], [0.98, 5.248, 22.313], [9.648, 3.729, 19.623], [8.209, 7.729, 16.581], [6.612, 5.924, 14.261], [6.231, 8.754, 22.321], [7.76, 10.463, 18.305], [10.327, 6.985, 19.726], [5.384, 0.854, 17.621], [4.814, 0.002, 21.839], [4.586, 7.585, 19.486], [1.062, 1.86, 16.871], [8.817, 0.002, 23.422], [7.674, 5.251, 23.849], [5.063, 9.808, 16.029], [10.115, 1.75, 23.791], [4.864, 5.251, 23.797], [2.092, 7.0, 22.031], [6.227, 1.753, 22.322], [3.096, 9.502, 15.852], [5.853, 1.58, 20.178], [3.566, 6.999, 23.423], [3.564, 3.5, 23.422], [4.041, 0.691, 19.349], [10.061, 6.998, 21.831], [4.864, 8.749, 23.794], [6.158, 8.597, 20.165], [2.421, 5.249, 23.843], [3.023, 2.158, 20.1], [0.16, 3.136, 18.073], [8.82, 7.0, 23.422], [7.674, 8.756, 23.848], [2.862, 1.14, 17.613], [4.072, 3.961, 19.92], [0.626, 5.129, 20.2], [4.813, 7.0, 21.838], [10.116, 5.248, 23.788], [4.813, 3.5, 21.839], [2.093, 3.501, 22.026], [10.116, 8.745, 23.79], [7.642, 3.794, 18.39], [0.393, 0.214, 17.922], [5.351, 8.037, 15.056], [8.915, 0.958, 13.02], [7.238, 8.479, 18.256], [8.765, 1.904, 19.813], [7.342, 7.003, 22.038], [4.277, 2.474, 16.466], [6.994, 1.812, 18.65], [0.77, 8.716, 20.151], [4.376, 4.715, 13.72], [3.372, 9.222, 19.343], [8.792, 8.255, 19.445], [9.596, 10.312, 19.623], [2.455, 3.11, 15.849], [2.464, 6.871, 14.233], [4.837, 3.228, 18.305], [0.526, 7.1, 17.851], [0.59, 8.619, 15.662], [1.723, 9.067, 17.624], [0.25, 1.239, 15.104], [6.779, 1.223, 13.85], [8.997, 5.016, 13.301], [4.451, 6.895, 13.579], [8.206, 10.378, 11.023], [6.981, 3.412, 13.658], [6.44, 6.488, 18.39], [1.819, 4.71, 14.152], [4.918, 1.158, 15.042], [5.25, 8.6, 17.696], [0.073, 5.196, 15.294], [3.932, 8.946, 12.73], [2.002, 8.993, 14.096]]}, "structure_after_r2SCAN": {"cell_angstrom": [10.5, 10.5, 29.0], "elements": "Si O Si Si Si O O O O Si O O Si O O O O O Si O O Si O O Si Si O Si O Si O O O O Si O O Si O Si O O O Si Si O Si Si Si O Si O O O Si O O O O O O O O Si O O O O O Si O O Hf O Hf O O O O O O Hf O O O Hf Hf O Hf O O Hf Hf Hf O O Hf O Hf O O Hf Hf Hf O Hf O O O Hf O O Hf Hf Hf O O O O O O Hf O O Hf O O O O O O O O O O Hf O O Hf Hf O O O O Y O O O O O Y O Lu Y Lu Y O O Y O O O O Y", "tags": "00001001110001000001110011011001110110111000011011000011100110111100100022121212221221212222211121112112212222112212212112211122222111111211111111111111111111111111", "positions_angstrom": [[8.664, 9.329, 6.145], [10.185, 8.838, 6.084], [7.684, 6.596, 5.998], [7.259, 2.282, 8.424], [6.032, 4.521, 14.264], [2.057, 10.131, 6.066], [5.978, 1.662, 7.63], [2.877, 6.016, 11.41], [5.473, 7.119, 11.448], [2.72, 2.344, 8.994], [9.453, 3.037, 5.151], [3.985, 9.291, 7.541], [4.941, 5.082, 6.171], [1.987, 9.854, 10.477], [10.035, 4.465, 7.4], [1.264, 8.725, 8.13], [8.048, 9.364, 7.665], [1.68, 3.224, 8.197], [7.469, 8.053, 8.464], [8.73, 5.799, 19.436], [3.668, 7.276, 9.402], [10.445, 1.641, 13.469], [6.226, 5.941, 5.655], [8.746, 0.332, 5.535], [5.237, 4.209, 8.983], [4.248, 6.363, 10.6], [8.416, 2.32, 7.309], [2.112, 0.739, 11.304], [4.14, 3.053, 9.187], [5.539, 1.998, 6.084], [4.389, 0.881, 5.814], [7.972, 5.922, 11.57], [0.865, 7.559, 10.493], [7.672, 1.409, 9.689], [3.386, 0.126, 6.855], [3.649, 0.831, 11.775], [0.75, 5.025, 9.866], [2.026, 5.938, 6.019], [0.099, 3.214, 13.192], [4.7, 10.08, 11.665], [6.771, 3.759, 8.866], [6.88, 1.986, 5.162], [7.811, 8.13, 5.397], [4.512, 8.522, 8.842], [0.859, 4.606, 8.314], [9.976, 9.74, 9.952], [7.219, 5.434, 18.867], [1.22, 8.806, 6.508], [1.226, 6.087, 11.009], [5.062, 5.041, 10.325], [9.922, 4.499, 5.771], [8.8, 5.603, 5.376], [1.813, 5.718, 7.619], [5.887, 7.891, 8.324], [7.187, 7.267, 11.423], [0.565, 5.688, 12.393], [6.136, 0.239, 12.075], [4.932, 5.23, 7.775], [3.539, 5.602, 5.553], [1.912, 2.025, 10.37], [1.127, 0.698, 12.628], [0.9, 5.006, 5.255], [4.824, 9.531, 10.11], [0.838, 8.975, 9.693], [7.696, 8.126, 10.068], [5.8, 3.872, 15.73], [4.967, 3.49, 5.86], [1.839, 7.519, 5.766], [7.41, 8.436, 12.522], [8.409, 1.913, 5.737], [7.998, 6.759, 7.612], [3.024, 1.074, 8.099], [6.333, 5.475, 22.133], [7.445, 3.725, 21.843], [7.452, 8.078, 14.57], [10.166, 10.723, 21.645], [7.094, 10.073, 15.03], [7.776, 1.976, 23.657], [9.197, 7.185, 14.092], [4.967, 1.973, 23.609], [10.165, 3.718, 21.641], [3.669, 10.722, 23.232], [3.691, 6.006, 19.301], [2.197, 10.722, 21.84], [7.447, 0.228, 21.843], [10.198, 7.116, 15.857], [1.082, 1.972, 22.122], [6.158, 5.07, 20.042], [1.083, 8.973, 22.125], [2.525, 8.974, 23.655], [2.524, 1.975, 23.648], [8.921, 3.723, 23.23], [1.083, 5.471, 22.123], [9.736, 3.957, 19.442], [8.344, 7.873, 16.478], [6.743, 6.017, 14.235], [6.334, 8.977, 22.131], [7.867, 10.702, 18.104], [10.404, 7.212, 19.551], [5.482, 1.032, 17.453], [4.917, 0.226, 21.649], [4.714, 7.763, 19.323], [1.174, 2.035, 16.75], [8.92, 0.225, 23.232], [7.778, 5.474, 23.659], [5.13, 9.942, 15.88], [10.219, 1.974, 23.601], [4.968, 5.474, 23.608], [2.196, 7.223, 21.841], [6.331, 1.976, 22.132], [3.168, 9.634, 15.709], [5.965, 1.8, 19.996], [3.67, 7.222, 23.233], [3.667, 3.723, 23.232], [4.173, 0.848, 19.215], [10.164, 7.222, 21.641], [4.967, 8.972, 23.605], [6.262, 8.831, 19.993], [2.524, 5.472, 23.654], [3.146, 2.32, 19.944], [0.303, 3.331, 17.944], [8.923, 7.223, 23.233], [7.777, 8.979, 23.658], [2.978, 1.301, 17.469], [4.188, 4.14, 19.733], [0.706, 5.354, 20.026], [4.916, 7.223, 21.648], [10.219, 5.471, 23.598], [4.916, 3.723, 21.65], [2.196, 3.724, 21.836], [10.219, 8.968, 23.601], [7.741, 4.028, 18.168], [0.502, 0.405, 17.786], [5.452, 8.134, 14.998], [8.997, 1.019, 12.954], [7.353, 8.731, 18.088], [8.828, 2.149, 19.63], [7.445, 7.226, 21.848], [4.373, 2.6, 16.308], [7.073, 2.054, 18.447], [0.863, 8.938, 19.962], [4.528, 4.789, 13.656], [3.481, 9.387, 19.191], [8.877, 8.496, 19.298], [9.677, 10.557, 19.45], [2.558, 3.246, 15.699], [2.547, 6.95, 14.186], [4.954, 3.402, 18.133], [0.646, 7.28, 17.702], [0.664, 8.774, 15.526], [1.814, 9.238, 17.498], [0.307, 1.371, 15.038], [6.866, 1.335, 13.742], [9.072, 5.076, 13.253], [4.538, 6.969, 13.563], [8.263, 10.4, 10.999], [7.134, 3.524, 13.554], [6.518, 6.722, 18.221], [1.887, 4.796, 14.065], [4.994, 1.288, 14.883], [5.359, 8.829, 17.561], [0.145, 5.288, 15.21], [4.024, 8.996, 12.686], [2.062, 9.073, 13.973]]}, "run_times": ["melt and quench of 2 cells with the learned potential PET-MAD, 64 runs (164 atoms): 2,551 to 5,134 s each on 4 vCPUs (AMD EPYC, Intel Xeon).", "r²SCAN relaxation, 128 runs (164 atoms): 140 to 786 s each on 16 vCPUs (AMD EPYC, Intel Xeon).", "HSE06 single point, 4 runs (164 atoms): 558 to 772 s each on 16 vCPUs (AMD EPYC)."]}